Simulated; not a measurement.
{"formula": "Ca2YMgS4", "space_group": "P2/m", "property": "optical response and colour of a metal", "method": {"name": "r²SCAN", "program": "dft", "known_error": "In our tests on 21 metals, its reflectance near 633 nm missed the measured one by 4 percentage points in the median, but by 19 to 28 in copper, TiN and AuAl₂, and in an earlier test by 38 in VN."}, "notes": ["The spectrum is that of independent particles, without local fields or spin–orbit coupling. The free electrons' damping isn't calculated, but taken as 0.1 eV. The transitions between bands are smeared by 0.1 eV, and their lifetimes, which would smooth peaks and dips, are left out.", "A reflectance is a flat surface's at normal incidence, and the colour is that of its mirror reflection in daylight. They and ε are means over polarisations. The film is free-standing and has that mean ε, and the sunlight is AM1.5G. The sphere is far smaller than the wavelength, and a value for a range is a mean over photon energy. The dip is the lowest clear local minimum from 390 to 750 nm, and its place is only rough.", "The lowest plasmon is taken as the first energy at which ε₁ rises through zero with an ε₂ under 2, or under 5 if that zero is sharp. The strongest peak of energy loss can lie far higher."], "values": {"unscreened_plasma_energy_of_free_electrons_eV": 3.52, "least_unscreened_plasma_energy_over_polarisations_eV": 3.17, "polarisation_of_plasmon_and_onset": "in the direction in which the crystal conducts best", "lowest_plasmon_eV": 1.69, "interband_onset_eV": null, "width_of_clear_window_above_plasmon_eV": 2.48, "reflectance_percent": {"450 nm": 10, "550 nm": 7, "633 nm": 4, "650 nm": 5}, "permittivity_at_633_nm": {"ε1": 1.7, "ε2": 0.87}, "dip_in_reflectance": {"wavelength_nm": 620, "reflectance_percent": 4}, "interband_ε2": {"0.5 eV": 0.38, "0.75 eV": 0.13, "1 eV": 0.25, "1.25 eV": 0.71, "1.5 eV": 1.4, "2 eV": 0.63, "3 eV": 0.31, "5 eV": 5.1}, "colour_CIELAB": {"L*": 31, "a*": -3, "b*": -12, "C*": 13}, "sunlight_absorbed_by_an_opaque_piece_percent": 68, "daylight_through_a_10_nm_film_percent": 92, "width_of_hyperbolic_range_eV": 0.0, "absorption_of_a_small_sphere_in_water_um2_per_um3": {"400 to 700 nm": 4.1, "700 to 1350 nm": 29}, "mean_interband_ε2_from_800_to_2500_nm": 0.54}, "structure": {"cell": {"a": 6.783, "b": 3.894, "c": 6.798, "beta": 109.51}, "sites": [["Ca", "1a", 0, 0, 0], ["Ca", "1e", 0.5, 0.5, 0], ["Y", "1f", 0, 0.5, 0.5], ["Mg", "1g", 0.5, 0, 0.5], ["S", "2m", 0.2538, 0, 0.7404], ["S", "2n", 0.2635, 0.5, 0.268]], "relaxed_in": "r²SCAN", "starting_structure": "a calculated one from the Alexandria database"}, "ground_state": {"method": "r²SCAN", "program": "dft", "energy_above_hull_meV_per_atom": 56, "magnetic_order": "none"}, "notes_on_the_results": {"notes": ["The free electrons' plasma energy is 3.52 eV (3.8 along b, 3.5 at 46° from c and 3.2 at 27° from a). The plasmon is given for light polarised in the direction in which the crystal conducts best. With the transitions between bands, the lowest plasmon lies at 1.69 eV, where that polarisation's ε₁ rises through zero and ε₂, with the free electrons' part, is 0.72.", "Up to 8 eV, the mean ε₂ of the transitions between bands has local peaks of 1.4 at 1.5 eV and 8.9 at 7.2 eV. For light polarised in the direction in which the crystal conducts best, the ε₂ of the transitions between bands is already over 1 at 0.3 eV, the lowest energy that is looked at, so no onset is given. But it falls under 1 higher up. Counting only energies below 5 eV, it stays there longest from 0.42 eV, and that stretch ends at 4.17 eV. It stays under 1 from the plasmon up to 4.17 eV, which is a clear window of 2.48 eV.", "At 633 nm, depending on the polarisation, the reflectance runs from 1 to 7%, a contrast of 6 points.", "Between 0.5 and 5 eV, a small sphere of it in water absorbs with its most prominent peak at 1.31 eV, where its cross-section for each volume is 67 μm² per μm³ and ε is −3.5 + 0.85i for the polarisation that absorbs most. The sphere's plasmon needs ε₁ near −3.5 and a small ε₂.", "From 7.31 eV to 7.95 eV, ε₁ is negative for one polarisation and positive for another, and that is the widest of several such stretches. But to count as hyperbolic it has to be larger in size than ε₂ in both, and no such range is 0.05 eV wide. Within that stretch it comes nearest at 7.55 eV, where ε is −1.2 + 8.0i at 33° from c and 1.3 + 8.0i at 52° from a."]}, "run_times": {"this_property": ["r²SCAN single point with independent-particle optics (8 atoms, 336 k-points, 84-point k-mesh for the optics, 98 bands, k·p interpolation between the k-points): 60 s on 4 vCPUs (AMD EPYC)."]}}